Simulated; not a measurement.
{"formula": "Y6Co2Al", "space_group": "Immm", "property": "electric field gradients and quadrupole couplings", "method": {"name": "r²SCAN", "program": "dft", "known_error": "In our tests on 74 crystals, none a known magnet or with a U, 83 quadrupole couplings lay typically 10% from the measured ones, but small ones can be far off, and in four salts with nearly degenerate d orbitals Fe's Mössbauer splittings were mostly 1.6 to 3 times too large."}, "notes": ["The gradients are for atoms at rest. Vzz is the tensor's principal value of largest size. A coupling is the size of eQVzz/h, for the isotope's tabulated quadrupole moment Q (Stone, IAEA, INDC(NDS)-0833, 2021). A site's number counts its element's sites in the structure's order.", "The gradients are those of the magnetic state, whose order, uneven filling of the orbitals or slight distortion can give a site a gradient or an asymmetry that the structure's symmetry forbids. Where it makes a site's atoms differ, the largest is given. An NQR line leaves out the hyperfine field of that order, which would split it.", "The remaining notes are on the crystal's structure and ground state.", "r²SCAN puts the magnetic metals Cr, Fe and Co too low in energy beside many of their compounds, so one that has been made can seem unstable, most of all where that element is among its competing phases.", "r²SCAN can give a metal moments that are too large, or that the real one lacks, and can choose the wrong order."], "caution": "Some of these results are doubtful; see the notes after them.", "structure": {"cell": {"a": 9.478, "b": 9.608, "c": 9.955}, "sites": [["Y", "8l", 0, 0.293, 0.2289], ["Y", "8m", 0.202, 0, 0.1823], ["Y", "8n", 0.2861, 0.3156, 0], ["Co", "4g", 0, 0.1173, 0], ["Co", "4i", 0, 0, 0.3916], ["Al", "2b", 0, 0.5, 0.5], ["Al", "2d", 0.5, 0, 0.5]], "relaxed_in": "r²SCAN", "starting_structure": "a calculated one from the Open Quantum Materials Database"}, "values": {"sites": {"Y1": {"Vzz_1e21_V_per_m2": 5.75, "asymmetry": 0.42}, "Y2": {"Vzz_1e21_V_per_m2": 3.18, "asymmetry": 0.37}, "Y3": {"Vzz_1e21_V_per_m2": -7.29, "asymmetry": 0.05}, "Co1": {"Vzz_1e21_V_per_m2": -2.62, "asymmetry": 0.12, "isotope": "59Co", "quadrupole_coupling_size_MHz": 26.6, "highest_NQR_line_MHz": 5.69}, "Co2": {"Vzz_1e21_V_per_m2": 6.37, "asymmetry": 0.37, "isotope": "59Co", "quadrupole_coupling_size_MHz": 64.7, "highest_NQR_line_MHz": 13.7}, "Al1": {"Vzz_1e21_V_per_m2": 0.73, "asymmetry": 0.92, "Vzz_axis": "along b", "isotope": "27Al", "quadrupole_coupling_size_MHz": 2.57, "highest_NQR_line_MHz": 0.689}, "Al2": {"Vzz_1e21_V_per_m2": -0.23, "asymmetry": 0.35, "Vzz_axis": "along a", "isotope": "27Al", "quadrupole_coupling_size_MHz": 0.833, "highest_NQR_line_MHz": 0.244}}}, "ground_state": {"method": "r²SCAN", "program": "dft", "energy_above_hull_meV_per_atom": 6, "magnetic_order": "ferrimagnetic", "kind_of_order_is_decided_in_this_method": false}, "notes_on_the_results": {"notes": ["By Löwdin's projections, Al1's p orbital along the axis of Vzz holds 0.93 electrons, and the two across it 0.95 each on average; Al2's p orbital along the axis of Vzz holds 0.90 electrons, and the two across it 0.88 each on average. These counts move charge from anions to cations, so they compare only between sites with like neighbours, and to about 0.03 electron. In our tests an imbalance of under 0.2 electron followed the gradient poorly.", "At Y1, Y2, Y3, Co1 and Co2, a coarser mesh of k-points may change the gradient by up to a quarter, or by 0.04 × 10²¹ V/m² where it is small.", "Where the asymmetry is near 1, Vzz's sign and axis say little.", "The remaining notes are on the crystal's structure and ground state.", "The magnetic order is undecided, since the lowest states are too close to rank with confidence."]}, "run_times": {"this_property": ["r²SCAN single point with electric field gradients, 2 runs (18 atoms, spin-polarised): 68 s (192 k-points) and 2.6 min (500 k-points) on 16 vCPUs (AMD EPYC).", "r²SCAN single point (18 atoms, 6×6×6 k-mesh, spin-polarised): 74 s on 16 vCPUs (AMD EPYC).", "Together these used 80 vCPU-minutes."]}}